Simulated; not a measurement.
{"material": "amorphous Si₅₁Ti₂₅La₁₈Zr₆ oxide", "nominal_atomic_percent": {"La": 6.19, "O": 65.64, "Si": 17.53, "Ti": 8.59, "Zr": 2.06}, "how_its_cells_were_made": "The learned potential PET-MAD-S 1.6 cooled 6 melts of about 98 atoms (starting temperature 3600 to 4200 K) at 79 to 92 K/ps, with its pressure corrected to DFT's, to 45% of their starting temperature, and then to 300 K in a few ps. VASP, in r²SCAN+rVV10 without spin, then relaxed each glass's atoms and volume at 0 K. Springs kept the hot anions from pairing. So fast a quench leaves more disorder than a real glass has, and the composition may really crystallise or unmix.", "cell": "Number 4 of 6. One cell's values scatter about the glass's.", "atoms_in_the_cell": {"La": 6, "O": 63, "Si": 17, "Ti": 8, "Zr": 2}, "structure": {"method": "A learned potential's quench, last relaxed in r²SCAN+rVV10 by our DFT code.", "cubic_cell_side_angstrom": 10.909, "positions_angstrom": {"La": [[3.52, 4.36, 10.26], [5.17, 8.0, 4.14], [8.31, 6.31, 2.77], [5.26, 3.83, 2.5], [3.13, 5.23, 5.69], [9.39, 1.15, 1.48]], "O": [[4.84, 2.02, 4.64], [1.81, 10.89, 7.8], [6.36, 7.53, 2.19], [9.69, 5.47, 5.09], [8.68, 9.91, 10.82], [7.25, 6.99, 5.18], [3.31, 0.59, 10.53], [0.78, 3.91, 5.65], [2.5, 10.11, 1.81], [2.19, 9.19, 9.9], [5.15, 6.12, 9.69], [4.43, 5.63, 1.21], [1.15, 9.51, 5.55], [2.79, 0.39, 4.32], [7.15, 1.88, 3.1], [7.06, 5.28, 1.1], [9.37, 7.78, 6.36], [7.31, 4.33, 3.86], [0.8, 6.89, 5.5], [0.69, 8.57, 7.81], [4.9, 9.58, 5.96], [5.35, 10.56, 3.71], [10.64, 5.8, 7.65], [6.34, 0.33, 10.04], [10.77, 2.28, 0.22], [2.34, 3.77, 1.18], [7.79, 4.83, 7.48], [8.57, 1.07, 4.75], [5.1, 5.58, 4.44], [7.59, 10.29, 2.16], [7.76, 2.09, 0.34], [3.08, 4.09, 3.65], [4.53, 9.03, 8.62], [1.06, 8.38, 3.21], [1.77, 6.7, 9.21], [10.04, 10.54, 7.07], [5.01, 4.09, 6.84], [2.12, 4.55, 7.85], [6.91, 0.52, 6.88], [10.88, 9.8, 1.14], [4.05, 1.27, 2.17], [9.51, 3.15, 4.0], [0.52, 4.7, 3.14], [6.83, 2.64, 8.73], [3.03, 7.6, 4.79], [3.08, 2.42, 6.65], [1.26, 2.28, 3.17], [7.05, 8.56, 7.45], [5.0, 9.95, 1.03], [9.21, 3.65, 9.43], [5.22, 2.82, 10.81], [0.57, 2.41, 8.56], [0.68, 1.32, 5.64], [0.61, 4.58, 9.95], [5.24, 6.65, 6.99], [4.51, 0.61, 7.93], [0.38, 10.89, 3.32], [6.51, 8.19, 10.37], [7.04, 2.92, 5.73], [10.62, 8.09, 10.13], [7.71, 9.47, 4.99], [9.28, 7.72, 1.42], [9.04, 2.39, 7.25]], "Si": [[7.89, 2.77, 4.3], [10.71, 3.14, 9.81], [1.29, 1.03, 4.19], [9.78, 8.81, 0.39], [7.85, 8.24, 6.05], [1.09, 8.18, 9.32], [0.67, 9.99, 7.04], [3.73, 0.03, 1.09], [1.53, 8.16, 4.77], [0.99, 5.41, 8.61], [10.62, 4.22, 4.48], [1.03, 9.75, 2.35], [4.23, 0.83, 3.76], [1.83, 3.74, 2.69], [6.51, 1.98, 10.26], [8.19, 3.45, 8.2], [10.32, 6.5, 6.23]], "Ti": [[8.71, 0.78, 6.55], [7.19, 10.89, 3.74], [5.66, 10.07, 7.38], [1.37, 2.56, 6.91], [5.9, 6.54, 0.65], [6.73, 9.81, 0.25], [3.19, 10.49, 9.0], [5.57, 7.43, 8.53]], "Zr": [[6.52, 5.06, 5.84], [5.2, 2.15, 6.67]]}}, "density": {"method": "The volume that VASP's r²SCAN+rVV10 gave after the learned potential's quench.", "known_error": "It was 4% from the measured density (root mean square) in 45 oxide glasses and dense films.", "g_per_cm3": 3.69}, "thermal_conductivity": {"method": "Calculated by the harmonic theory of Allen and Feldman, in r²SCAN+rVV10 without spin, by our plane-wave PAW DFT code. That relaxed the cell's atoms again at its volume, to 0.003 eV/Å, and found its force constants by perturbation theory, at 500 eV and Γ. They were interpolated to 4×4×4 wavevectors, with the long-ranged forces of the Born charges. A mode's diffusivity sums its couplings to the others by the heat flux, and we gave that sum's delta function a Gaussian's standard deviation of 1.4 meV, which is four spacings of the lower half of the modes. The modes have Bose–Einstein statistics, and the structure is frozen at every temperature. Anharmonicity, the long free paths of sound waves, any electrons' heat and a film's interfaces are left out.", "known_error": "It usually reads low, and it failed its check on films. For about 55 bulk oxide glasses at room temperature, it gave a median 0.8 of the measured value, and 0.65 to 1.1 for eight in ten. About a quarter of those were measured as diffusivities, which we multiplied by our own heat capacities. For 19 oxide and nitride films the median was 0.8 too, but that range was 0.5 to 1.6, and it predicted the changes between one laboratory's films no better than assuming none. In–Zn and In–Ga–Zn oxides read 0.45 to 0.75, and no oxide of Hf or Zr could be checked. Other temperatures are nearly unchecked, and the cold values can be much lower still, as Si₃N₄'s was at 100 K.", "at_300_k_w_per_m_k": 0.75, "along_x_y_and_z_at_300_k_w_per_m_k": [0.756, 0.769, 0.723], "by_temperature_w_per_m_k": {"100 K": 0.37, "150 K": 0.516, "200 K": 0.619, "250 K": 0.694, "300 K": 0.75, "400 K": 0.825, "500 K": 0.871, "600 K": 0.901}}, "dielectric_response": {"method": "Perturbation theory in r²SCAN+rVV10 by our DFT code, on a shifted 2×2×2 mesh, with the ions' part from the harmonic modes at Γ. One soft mode can dominate that part in a cell.", "known_error": "These weren't themselves checked against measurements. In 356 oxide cells both constants were a median 2% above those of a method in VASP, whose static constant erred by about 25% against measured oxides. That one was 1.6 to 1.8 times too high for five of nine films with much La or Zr, and only 0.4 to 0.6 of the four highest measured constants, those of Nb₂O₅, SrTa₂O₆, LaLuO₃ and a bismuth borate.", "electronic_dielectric_constant": 3.29, "static_dielectric_constant": 11.0, "mean_born_charges_e": {"La": 3.99, "O": -2.02, "Si": 3.56, "Ti": 4.17, "Zr": 4.85}}, "run_times": ["r²SCAN+rVV10 relaxation, perturbation theory with a field and Allen–Feldman sums in our DFT code (96 atoms): 459 s on 16 vCPUs (AMD EPYC)."]}